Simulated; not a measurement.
{"property": "migration barrier of a dopant or an impurity", "host": "Sc2O3", "host_structure": "bixbyite", "guest": "C", "defect": "interstitial C", "charge": 4, "unpaired_electrons": 0, "choice_of_charge": "A rough first look in r²SCAN tried the charges +4, +2, 0 and −2. This one was taken as the lowest of those over part of the gap. It needn't be the stable one at a given Fermi level.", "definition": "The highest point of the lowest path that was found on which the guest can travel without end in at least one direction, counted from the defect's lowest form (a form is a relaxed local minimum), at a fixed charge and spin. As for diffusion in equilibrium, the path needn't pass through that form, though a guest that starts there has to get out of it first. The guest may take a host atom's site while that atom stays beside it (within 3.3 Å for the lowest form, unless the path has a lower one, and about 4.7 Å on the way, or 0.3 Å more in the larger cell). It leaves out the energy to form the defect, and any trapping at others.", "method": "Plane-wave PAW DFT in our DFT code, on the host's r²SCAN lattice, with the supercell fixed and all atoms free. Forms were relaxed from many starts and joined by climbing-image elastic bands, in r²SCAN at 420 eV, in 80 sites with one mean-value k-point. The search then went on from its low forms and hops in 320 sites with the Γ point. In all it took 127 relaxations and 110 bands in r²SCAN. r²SCAN's barrier is from single points on the deciding structures, at 520 eV with one mean-value k-point. HSE06's adds to each of those the change from r²SCAN to HSE06 in the 80-site cell, where both relaxed the forms and the bands. HSE06 had no search of its own. The barrier has no spin polarisation. Single points at 420 eV, with the searches' k-points, then tested the lowest form and the highest saddle against r²SCAN's triplet and, if that lay under 2.5 eV above, against a start with opposite spins. Warnings about magnetism can come from those. A charged cell has a uniform background, and no correction, which would nearly cancel in a barrier. There is no zero-point, thermal, spin–orbit or added dispersion term.", "known_errors": "Against measured barriers of interstitials, r²SCAN missed 13 in covalent semiconductors, mostly silicon, by 0.11 eV on average (at worst 0.75 too low); 5 of H, Li and He in TiO₂, SnO₂ and In₂O₃ by 0.42 eV on average (at worst 1.15 too low); and 10 loosely measured ones, most in nitrides, by 0.43 eV on average (at worst 1.15 too low). HSE06 did about as well. None was of a halogen or in HfO₂, ZrO₂ or Al₂O₃, and a measured barrier can include trapping or be along a harder direction. The search can miss a lower form or path. A second one, with other random starts and twice the effort, moved 3 of 97 barriers by over 0.1 eV. VASP, on the same structures, came within 0.02 eV of 18 r²SCAN barriers of closed-shell defects in hosts with a gap, on average, and 0.11 at worst.", "migration_barrier_eV": {"r2SCAN": 1.92, "HSE06": 1.98}, "r2SCAN_barrier_is_for_travel": "in all three dimensions", "directions": {"about": "These are r²SCAN's as relaxed, and those by extent count from form A. Directions and planes are in the conventional cell, and stand for their equivalents, which together may span more dimensions than one path does. All but the lowest had a lighter search, and so are upper bounds.", "r2SCAN_barriers_by_extent_of_travel_eV": {"in all three dimensions": 1.92}}, "path": {"about": "Structures and energies here are r²SCAN's as relaxed, before the final single points, and energies count from form A. A letter stands for all of a form's copies by symmetry, and a hop may be taken either way. Up to five of the lowest forms are listed, with those on the path. Other atoms than those named may lie well off their sites.", "forms": {"A": {"r2SCAN_energy_eV": 0.0, "is": "C between the sites. Nearest to the guest are 3 O at 1.27 to 1.29 Å."}, "B": {"r2SCAN_energy_eV": 0.13, "is": "C between the sites. Nearest to the guest are 4 O at 1.39 to 1.40 Å."}, "C": {"r2SCAN_energy_eV": 0.41, "is": "C between the sites, with a displaced Sc atom 2.8 Å from it. Nearest to the guest are 3 O at 1.29 Å."}, "D": {"r2SCAN_energy_eV": 0.87, "is": "C between the sites, with a displaced Sc atom 2.6 Å from it. Nearest to the guest are 3 O at 1.28 to 1.30 Å."}, "E": {"r2SCAN_energy_eV": 1.33, "is": "C between the sites, with a displaced Sc atom 2.9 Å from it. Nearest to the guest are 3 O at 1.28 to 1.30 Å."}, "F": {"r2SCAN_energy_eV": 1.33, "is": "C between the sites. Nearest to the guest are 4 O at 1.37 to 1.43 Å."}, "G": {"r2SCAN_energy_eV": 1.45, "is": "C between the sites. Nearest to the guest are 3 O at 1.28 to 1.31 Å."}, "H": {"r2SCAN_energy_eV": 1.62, "is": "C between the sites. Nearest to the guest are 4 O at 1.37 to 1.45 Å."}}, "hops": [{"hop": 1, "between": ["B", "A"], "largest_moves": "O by 0.9 Å and C by 0.5 Å", "r2SCAN_energies_along_it_eV": [0.13, 0.61, 0.42, 0.11, 0.0]}, {"hop": 2, "between": ["H", "A"], "largest_moves": "O by 1.0 Å, O by 0.9 Å and C by 0.9 Å", "r2SCAN_energies_along_it_eV": [1.62, 1.92, 0.99, 0.23, 0.0], "is_the_highest": true}, {"hop": 3, "between": ["G", "H"], "largest_moves": "C by 0.7 Å", "r2SCAN_energies_along_it_eV": [1.45, 1.55, 1.81, 1.67, 1.62]}, {"hop": 4, "between": ["G", "F"], "largest_moves": "C by 0.6 Å", "r2SCAN_energies_along_it_eV": [1.45, 1.5, 1.6, 1.42, 1.33]}, {"hop": 5, "between": ["A", "F"], "largest_moves": "O by 1.4 Å and C by 0.5 Å", "r2SCAN_energies_along_it_eV": [0.0, 0.18, 1.01, 1.72, 1.33]}], "a_sequence_of_hops_that_repeats": [1, 1, 2, 3, 4, 5], "at_the_highest_saddle": "Nearest to the guest are 3 O at 1.32 to 1.36 Å and 1 O at 1.82 Å."}, "r2SCAN_as_relaxed_by_sites_in_the_supercell_eV": {"80": 2.06, "320": 1.92, "80, for the larger cell's form and saddle": 2.05}, "structures": {"about": "The cells are the host's r²SCAN ones. The atoms are those within 4.5 Å of the guest, in Å from it, as r²SCAN relaxed them. The saddle needn't lie beside the lowest form.", "space_group": "Ia-3 (206)", "conventional_cell_ang": [[9.835, 0.0, 0.0], [0.0, 9.835, 0.0], [0.0, 0.0, 9.835]], "supercell_ang": [[-9.835, 9.835, 9.835], [9.835, -9.835, 9.835], [9.835, 9.835, -9.835]], "lowest_form": ["C 0.00 0.00 0.00", "O 0.64 -0.94 0.57", "O -1.05 0.51 0.54", "O 0.44 0.51 -1.10", "Sc -0.38 2.46 -0.37", "Sc 2.41 -0.79 -0.80", "Sc -0.51 -0.87 2.46", "O -1.71 -1.66 -1.53", "O -1.64 -2.09 1.17", "O 1.00 -2.09 -1.77", "Sc -0.42 -2.91 -0.41", "Sc -2.96 -0.85 -0.05", "Sc -0.37 -0.85 -2.94", "O 0.93 2.81 1.18", "O 0.87 0.59 3.04", "O 3.18 0.13 0.81", "Sc 2.45 1.72 2.12", "O 1.08 3.23 -1.55", "O -1.77 3.25 0.84", "O -1.64 2.85 -1.90", "O 3.24 0.65 -1.88", "Sc -2.54 1.84 2.20", "O -1.82 0.27 3.40", "Sc 1.85 1.84 -2.91", "O -3.84 0.63 1.14", "O -1.61 0.63 -3.71", "O 0.65 -2.11 3.45", "O 1.07 0.23 -3.99", "O -3.87 0.19 -1.53", "O 0.68 -4.15 0.79"], "highest_saddle": ["C 0.00 0.00 0.00", "O 0.66 0.96 0.61", "O -1.29 -0.07 0.36", "O 0.34 -0.07 -1.32", "O 0.42 -1.70 0.50", "Sc -1.11 -1.86 -0.98", "Sc 2.34 0.95 -0.65", "Sc -0.86 1.38 2.10", "O 0.06 -0.15 3.01", "O 2.92 -0.58 0.65", "O -2.23 -0.50 -2.02", "Sc 1.69 -1.36 2.16", "Sc -2.91 1.06 -0.72", "O -2.06 2.45 0.69", "Sc -0.88 0.70 -3.21", "O -1.71 2.21 -2.03", "O 0.22 -2.82 -2.11", "O -2.17 -2.87 0.35", "Sc 1.77 -1.55 -2.81", "Sc -0.92 3.61 -0.70", "O 3.19 -0.20 -2.07", "O 3.16 2.18 0.76", "O 0.58 2.53 2.94", "Sc -3.42 -1.61 1.55", "Sc -0.84 -3.55 1.87", "O 2.76 2.51 -1.92", "O 0.59 -0.49 -4.14", "O -4.23 -0.11 0.35", "Sc 1.80 3.55 1.57", "O 0.52 -2.82 3.22", "Sc 1.41 -4.02 -0.77", "O 2.82 -0.04 3.31", "O 2.90 -2.88 -1.61", "O -2.20 -2.39 3.01"]}, "warnings_in_any_run_including_those_set_aside": {"cutoff_below_recommended": "The cutoff of 420 eV is below the recommended 500 eV.", "neb_end_point": "The last end point is at least 1.537 eV higher than another geometry on the same side of the energy maximum, so the barrier from this end point is underestimated.", "lost_moment": "An atom or the cell lost its initial magnetic moment."}, "run_times": ["a first look at one charge, with several r²SCAN relaxations side by side, in our DFT code (81 atoms): 278 s on 16 vCPUs (Intel Xeon).", "a stretch of the search, which is many r²SCAN relaxations and elastic bands, in our DFT code, 3 runs (81 to 321 atoms): 1,126 to 6,222 s each on 16 vCPUs (AMD EPYC).", "r²SCAN single point, in our DFT code, 2 runs (81 atoms): 18 to 24 s each on 16 vCPUs (AMD EPYC).", "r²SCAN single point, at the higher cutoff and on the finer mesh, in our DFT code, 4 runs (321 atoms): 135 to 168 s each on 16 vCPUs (AMD EPYC).", "relaxations in r²SCAN and then in HSE06, in our DFT code, 2 runs (81 atoms): 65 to 66 s each on 16 vCPUs (AMD EPYC).", "elastic bands in r²SCAN and then in HSE06, with their ends' relaxations, in our DFT code, 2 runs (81 atoms): 250 to 283 s each on 16 vCPUs (AMD EPYC).", "HSE06 single point, in our DFT code (81 atoms): 45 s on 16 vCPUs (AMD EPYC).", "r²SCAN single points that test a closed shell against spin-polarised states, in our DFT code, 3 runs (81 to 321 atoms): 67 to 466 s each on 16 vCPUs (AMD EPYC)."]}